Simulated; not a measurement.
{"formula": "CrTi2Te6", "space_group": "C2/m", "property": "plasma frequency and Fermi velocity", "method": {"name": "r²SCAN+rVV10", "program": "The DFT code and BoltzTraP2 26.3.1", "known_error": "In our tests on 28 metals, its plasma frequencies missed the measured ones by 13% in the median and were mostly too high, most of all in the magnets Fe and FeSn, at 1.7 and 2.6 times the measured."}, "notes": ["BoltzTraP2 interpolated the bands from 2378 irreducible k-points. The sums over the Fermi surface are at 300 K, without spin–orbit coupling. The plasma frequency is Drude's, unscreened. All electrons are taken to have one mean free path λ, which isn't calculated. Correlations that make electrons heavier are left out.", "These are the figures of the magnetic order that is given, and can change much with that order.", "The remaining notes are on the crystal's structure and ground state.", "r²SCAN+rVV10 can give a metal moments that are too large, or that the real one lacks, and can choose the wrong order."], "caution": "The crystal's structure or ground state is in some doubt; see the notes after the results.", "structure": {"cell": {"a": 14.576, "b": 3.809, "c": 9.264, "beta": 108.92}, "sites": [["Cr", "2a", 0, 0, 0], ["Ti", "4i", 0.3352, 0, 0.6718], ["Te", "4i", 0.0239, 0, 0.3049], ["Te", "4i", 0.3074, 0, 0.3595], ["Te", "4i", 0.362, 0, 0.9763]], "relaxed_in": "r²SCAN+rVV10", "starting_structure": "a calculated one from the Alexandria database"}, "values": {"plasma_frequency_eV": 2.53, "rms_fermi_velocity_1e5_m_per_s": 5.34, "resistivity_times_mean_free_path_1e-16_ohm_m2": 43.5, "lowest_plasma_frequency_eV": 1.76, "highest_plasma_frequency_eV": 3.24, "resistivity_times_mean_free_path_along_best_axis_1e-16_ohm_m2": 26.3, "resistivity_times_mean_free_path_along_worst_axis_1e-16_ohm_m2": 89.6}, "ground_state": {"method": "r²SCAN+rVV10", "program": "dft", "energy_above_hull_meV_per_atom": 3, "magnetic_order": "antiferromagnetic", "kind_of_order_is_decided_in_this_method": false}, "notes_on_the_results": {"notes": ["The plasma frequency is 3.24 eV along b, 2.38 at 15° from the normal to the ab plane and 1.76 at 15° from a, with a root mean square of 2.53. On their own k-mesh, these sums have 0.23 states per eV and atom at the Fermi level.", "The resistivity times λ is 26.3 × 10⁻¹⁶ Ω m² along b, 50.3 at 14° from the normal to the ab plane and 89.6 at 14° from a, with a harmonic mean of 43.5.", "The remaining notes are on the crystal's structure and ground state.", "The magnetic order is undecided, since the lowest states are too close to rank with confidence."]}, "run_times": {"this_property": ["r²SCAN+rVV10 single point with band energies, 14 runs (18 atoms, 320 k-points, spin-polarised): from 97 s (bands at 43 k-points) to 4.2 min (bands at 476 k-points) on 16 vCPUs (AMD EPYC), summing to 41 min.", "BoltzTraP2, band interpolation and Boltzmann transport, 5 runs (18 atoms, 18 bands): from 3 s (43 irreducible k-points) to 38 s (2,378 irreducible k-points) on 4 vCPUs (AMD EPYC), summing to 55 s.", "Together these used 11 vCPU-hours."]}}